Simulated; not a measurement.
{"formula": "Tl4TeBrF", "space_group": "P2_1/m", "property": "Bader charges", "method": {"name": "r²SCAN+rVV10, with Bader's analysis of the density", "program": "our DFT code", "known_error": "In our tests on over 100 crystals, our DFT code's and VASP's mean charges of an element differed by 0.01 e in the median, and by about 0.3 e at most, in perchlorates, where our DFT code's match a calculation with all the electrons."}, "notes": ["Sites are numbered by element in the order of the structure's list, and are given only where an element's atoms differ by 0.05 e or more.", "A Bader charge is not an oxidation state: in a salt it's usually smaller, and in an alloy it also counts how the atoms share the space.", "Our own script averages the atoms' charges, and gives any maximum of the density on a bond between two like atoms of a non-metal or metalloid to those atoms.", "The values leave out spin–orbit coupling.", "The remaining notes are on the crystal's structure and ground state.", "Without spin–orbit coupling, a narrow gap in r²SCAN+rVV10 of a compound of Sb, Te, Hg or Tl can be too wide as well as too narrow.", "With spin–orbit coupling a gap in r²SCAN+rVV10 is usually too narrow, so it needn't be nearer the real one than the gap without."], "structure": {"cell": {"a": 6.901, "b": 7.051, "c": 9.508, "beta": 111.35}, "sites": [["Tl", "2e", 0.1269, 0.25, 0.4271], ["Tl", "2e", 0.1161, 0.25, 0.8798], ["Tl", "4f", 0.4265, 0.0139, 0.2374], ["Te", "2e", 0.7489, 0.25, 0.5448], ["Br", "2e", 0.762, 0.25, 0.0832], ["F", "2e", 0.3245, 0.25, 0.7178]], "relaxed_in": "r²SCAN+rVV10", "starting_structure": "a calculated one from the Alexandria database"}, "values": {"mean_charges_e": {"Tl": 0.57, "Te": -0.78, "Br": -0.7, "F": -0.79}, "charges_of_unlike_sites_e": {"Tl1": 0.53, "Tl2": 0.62, "Tl3": 0.56}, "mean_basin_volumes_Å3": {"Tl": 30.5, "Te": 41.0, "Br": 37.9, "F": 14.4}}, "ground_state": {"method": "r²SCAN+rVV10", "program": "our DFT code", "energy_above_hull_meV_per_atom": 44, "magnetic_order": "none"}, "run_times": {"this_property": ["Our DFT code, r²SCAN+rVV10 single point with Bader charges (14 atoms, 96 k-points): 22 s on 16 vCPUs (Intel Xeon)."]}}